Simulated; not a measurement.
{"formula": "Na2SiO2(OH)2·4H2O", "space_group": "P-1", "property": "effective masses", "method": {"name": "r²SCAN+rVV10 without spin–orbit coupling or phonons, as the bare bands' conductivity masses, averaged over each edge's carriers at 300 K", "program": "The DFT code and BoltzTraP2 26.3.1", "known_error": "We have no test on bands as narrow as its holes', whose masses depend strongly on the functional, and whose real carriers often hop as small polarons, while in our tests the electrons' masses of 12 semiconductors were 8% off HSE06's."}, "notes": ["A carrier's mass is the harmonic mean over directions.", "The distance to the next band is the least at one k-point, among the states within 0.1 eV of the edge.", "A density-of-states mass gives the effective density of states at 300 K, and can lie under the conductivity mass where a band isn't parabolic.", "Values are capped at 50 mₑ. A heavier mass is only rough, and the interpolation's noise can make it far too light.", "Coordinates of k are in the reciprocal axes of the conventional cell.", "The remaining notes are on the crystal's structure and ground state.", "The gap in r²SCAN+rVV10 is typically 20 to 30% too narrow, by our tests."], "values": {"electron_mass_mₑ": 0.52, "electron_masses_by_direction_mₑ": {"at 3° from c": 0.52, "across that direction": 0.53}, "electron_density_of_states_mass_mₑ": 0.52, "effective_density_of_conduction_states_at_300_K_per_cm3": 9.4e+18, "conduction_bottom_at": "Γ", "distance_to_the_next_conduction_band_eV": 2.3, "hole_mass_mₑ": 27, "hole_masses_by_direction_mₑ": {"at 7° from [1−1−1]": 17, "at 16° from [111]": 27, "at 5° from [01−1]": "over 50"}, "hole_density_of_states_mass_mₑ": 19, "effective_density_of_valence_states_at_300_K_per_cm3": 2e+21, "valence_top_at": "zone-boundary point k = (0.5, −0.5, 0)", "distance_to_the_next_valence_band_eV": 0.0}, "structure": {"cell": {"a": 6.593, "b": 7.843, "c": 8.425, "alpha": 108.71, "beta": 98.05, "gamma": 105.1}, "sites": [["Na", "2i", 0.129, 0.3133, 0.1612], ["Na", "2i", 0.3168, 0.5429, 0.6502], ["H", "2i", 0.0062, 0.8437, 0.2143], ["H", "2i", 0.0703, 0.7697, 0.5797], ["H", "2i", 0.1395, 0.1671, 0.4131], ["H", "2i", 0.1533, 0.469, 0.8915], ["H", "2i", 0.2488, 0.1908, 0.8454], ["H", "2i", 0.2821, 0.9181, 0.4399], ["H", "2i", 0.2912, 0.6869, 0.9879], ["H", "2i", 0.3846, 0.6795, 0.4051], ["H", "2i", 0.422, 0.139, 0.0422], ["H", "2i", 0.4586, 0.68, 0.2385], ["Si", "2i", 0.4699, 0.0359, 0.2667], ["O", "2i", 0.0868, 0.2745, 0.4215], ["O", "2i", 0.1286, 0.2398, 0.8729], ["O", "2i", 0.1722, 0.5959, 0.8868], ["O", "2i", 0.2598, 0.9761, 0.3511], ["O", "2i", 0.3254, 0.8167, 0.5766], ["O", "2i", 0.3847, 0.1541, 0.1551], ["O", "2i", 0.4198, 0.5964, 0.3032], ["O", "2i", 0.4876, 0.1483, 0.857]], "relaxed_in": "r²SCAN+rVV10", "starting_structure": "a calculated one from the Materials Project"}, "ground_state": {"method": "r²SCAN+rVV10", "program": "dft", "energy_above_hull_meV_per_atom": 3, "magnetic_order": "none"}, "notes_on_the_results": {"notes": ["Holes, whose edge lies at the zone-boundary point k = (0.5, −0.5, 0): 17.0 mₑ at 7° from [1−1−1], 27.1 at 16° from [111] and 68 at 5° from [01−1], with a harmonic mean of 27.2. Their density-of-states mass, with all bands and valleys, is 18.5 mₑ. At the edge's own wavevector, the next band lies 0.08 eV lower. Among the states within 0.1 eV of the edge, that vertical distance falls to zero."]}, "run_times": {"this_property": ["r²SCAN+rVV10 single point with band energies, 6 runs (42 atoms, 36 k-points): from 10 s (bands at 1 k-point) to 28 s (bands at 320 k-points) on 16 vCPUs (AMD EPYC), summing to 1.9 min.", "BoltzTraP2, band interpolation and Boltzmann transport (42 atoms, 6 bands, 509 irreducible k-points): 7 s on 4 vCPUs (AMD EPYC).", "Together these used 31 vCPU-minutes."]}}